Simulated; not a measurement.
{"material": "A free film of polar orthorhombic (Pca2₁) Hf0.5Zr0.5O2 with (001) faces, 6 layers of cations thick, in a 1×2 cell, at its crystal's own lattice, with 2 × (OH⁻ added on the polarisation's positive face and H⁺ added on its negative one) in the cell, doped with 1 × (2 La for Hf and 1 O vacancy) in the cell", "series": ["A free film of a compound in the phase polar orthorhombic (Pca2₁) with (001) faces, 6 layers of cations thick, in a 1×2 cell, at its crystal's own lattice, with 2 × (OH⁻ added on the polarisation's positive face and H⁺ added on its negative one) in the cell, doped with 1 × (2 La for the host's cation and 1 O vacancy) in the cell. What changes is the compound.", "A free film of Hf0.5Zr0.5O2, 6 layers of cations thick, with 4 in each, at its crystal's own lattice, doped with 1 × (2 La for Hf and 1 O vacancy) in the cell. What changes is the phase and its face.", "A free film of polar orthorhombic (Pca2₁) Hf0.5Zr0.5O2 with (001) faces, 6 layers of cations thick, in a 1×2 cell, at its crystal's own lattice, with 2 × (OH⁻ added on the polarisation's positive face and H⁺ added on its negative one) in the cell, doped with 1 × (a dopant's neutral group) in the cell. What changes is the dopant."], "method": "Plane-wave PAW DFT in VASP 6.6.1, with static nuclei and a 600 eV cutoff, on a neutral periodic film of Zr12Hf10La2O49H4 with 14 Å of vacuum and a dipole correction. It was cut from the crystal's r²SCAN+rVV10 structure (indexed on a cell of 5.249, 5.038 and 5.061 Å at 90.0°, 90.0° and 90.0°), with a face of 5.038 × 10.498 Å at 90.0°. Hf and Zr fill alternate planes, which cross the film. Energies are on a 2×1 k-mesh that is shifted off Γ. Levels are on a 2×1 one with Γ, which can miss a band's edge, and so are HSE06's energies, as differences from r²SCAN+rVV10's. One-shot HSE06 is HSE06's energy and levels on r²SCAN+rVV10's orbitals, without self-consistency. There is no vibrational energy, substrate or electrode. The cell has 24 cation sites, 4 in each layer, so the dopants aren't dilute. At each depth the learned potential PET-MAD, with an electrostatic term of ours, searched their sites and surroundings, from the undoped film's r²SCAN+rVV10 structure. The dopants stay in the named layers of cations, or for an anion beside them, and anything that only balances their charge may lie about a layer further. The middle is only 2 layers under a face's, so it isn't the bulk. It is both central layers, which dopants may share, so the sign of the vacuum's step there can depend on which the search took. The faces' water and hydroxyls start as in the undoped film. Their protons may move, and their O may be replaced or taken, but they weren't otherwise searched again. A vacancy is the undoped film's site that ends empty, so one at an adsorbed water's or hydroxyl's place means that this has filled the vacancy in the lattice. A dopant may also take a Zr's place, and that Zr then takes a nearby Hf's in its layer. r²SCAN+rVV10 relaxed the lowest few, with every atom free and steps from PET-MAD, and the other functionals' values are single points on the lowest that keeps the phase, or failing that the lowest. For the solution energy the undoped film takes up 2 cations of hexagonal La2O3 and gives off 2 cations of monoclinic HfO2. By our own mark, a doped film keeps its phase if the bonds of the half of its cations that lie furthest from the dopants are, as vectors, within 0.16 Å of the undoped film's on average.", "known_errors": ["r²SCAN+rVV10's segregation energies, against 4 estimated from annealed surfaces (Y in ZrO2 and Al2O3, Ca in MgO and Mg in Al2O3): 143% off on average (our mark is 50%), and 3 are too large in size; 4 of 4 have the right sign. This missed our marks. Their trends across dopants, and the solution energies, are unchecked.", "The crystals' ionisation energies in HSE06, one-shot or self-consistent, against 9 from photoemission on oxides and GaN: 7% off on average (our mark is 10%), and 3 are too large in size; the changes between them are 71% off (mark 50%), and 24 of 27 go the right way. This missed our marks.", "A search with twice the effort, from another seed, found a lower form, by over 0.05 eV a cell, in 3 of 35 of the dopants' depths that keep their phase. The largest gain was 1.05 eV a cell, or 70% of their mean solution energy.", "With hydrogen on the faces, the levels depend on which of several nearly tied arrangements is lowest. In 33 of our first 94 watered films with several forms, those within 0.1 eV of each other differed by over 0.5 eV in the vacuum's step, and by up to 1.9 eV, or 30% of an ionisation energy.", "In PBEsol, Quantum ESPRESSO's energies for each area differ from VASP's by 1.1% on average, in 82 of our bare films.", "On average over the 306 of our bare Hf0.5Zr0.5O2 films that had both, one-shot HSE06 differs from self-consistent HSE06 by 0.2% in the energy for each area, +0.05 eV (+0.6%) in the ionisation energy and +0.13 eV (+2.4%) in the gap.", "A dopant's own empty level may be further off. One-shot gaps are wider than self-consistent ones by 10% in TiO2, 32% in CeO2, and within 5% of them in our other compounds that had both.", "A doped film often has several nearly tied forms, and which is lowest can change the vacuum's step by 1 eV, or as much as its whole size."], "doubts": ["Some of these results are doubtful; see the notes after them."], "thickness_at_the_crystal's_density_nm": 1.52, "the_polarisation's_positive_face": "bottom", "segregation_energy_eV_per_La": {"about": "The film's energy with the dopants there, over that with them in its middle.", "in the top layer": {"r²SCAN+rVV10": -0.928, "r²SCAN": -0.889, "PBEsol": -0.752, "LDA": -0.787, "one-shot HSE06": -0.864, "methods_agree_on_the_sign": "yes"}, "in the bottom layer": {"r²SCAN+rVV10": -0.975, "r²SCAN": -0.93, "PBEsol": -0.769, "LDA": -0.799, "one-shot HSE06": -0.838, "methods_agree_on_the_sign": "yes"}}, "about_the_edges": "Against the vacuum beside each face. The film's own edges are its last filled and first empty levels, wherever in the film they lie.", "the_undoped_film's_own_edges_eV": {"r²SCAN+rVV10": {"top": {"ionisation_energy": 5.89, "electron_affinity": 1.69}, "bottom": {"ionisation_energy": 6.86, "electron_affinity": 2.65}, "gap": 4.21}, "one-shot HSE06": {"top": {"ionisation_energy": 6.64, "electron_affinity": 1.31}, "bottom": {"ionisation_energy": 7.61, "electron_affinity": 2.27}, "gap": 5.33}}, "about_the_sites": "Coordinations are Hoppe's effective ones, with their weighted bond lengths, and charges are Bader's. A vacancy's place is the undoped film's O site that is left over when the others are paired with the doped film's anions. Those often move so that two or more sites share the vacancy, and another of them, a few Å away, could then as well have been given.", "with_the_dopants": {"in the top layer": {"search": "PET-MAD relaxed 1461 starts, of which 1 left the phase, and r²SCAN+rVV10 relaxed 3. Of PET-MAD's starts, 19 came from the forms that like dopants or hosts take. The others ended +0.00 and +0.05 eV from this one.", "r²SCAN+rVV10_change_in_the_bonds_far_from_them_A": 0.02, "that_change_in_each_layer_from_the_top_A": [1.0, 0.4, 0.16, 0.04, 0.01, 0.01], "solution_energy_eV_per_La": {"r²SCAN+rVV10": -0.751, "r²SCAN": -0.744, "PBEsol": -0.707, "LDA": -0.773, "one-shot HSE06": -0.803, "methods_agree_on_the_sign": "yes"}, "change_from_the_undoped_film_in_the_top's_vacuum_over_the_bottom's_eV": {"r²SCAN+rVV10": -0.34, "r²SCAN": -0.34, "PBEsol": -0.34, "LDA": -0.34}, "the_film's_own_edges_eV": {"r²SCAN+rVV10": {"top": {"ionisation_energy": 5.27, "electron_affinity": 1.34}, "bottom": {"ionisation_energy": 6.58, "electron_affinity": 2.65}, "gap": 3.93}, "one-shot HSE06": {"top": {"ionisation_energy": 5.98, "electron_affinity": 0.95}, "bottom": {"ionisation_energy": 7.23, "electron_affinity": 2.2}, "gap": 5.03}}, "r²SCAN+rVV10_sites": [{"what": "La", "depth_under_the_top_layer_A": -0.27, "coordination": 5.4, "bond_A": 2.389, "bader_charge_e": 2.21}, {"what": "La", "depth_under_the_top_layer_A": -0.36, "distances_to_those_before_A": [5.01], "coordination": 5.0, "bond_A": 2.381, "bader_charge_e": 2.15}, {"what": "O vacancy", "depth_under_the_top_layer_A": -1.1, "distances_to_those_before_A": [3.9, 2.0]}]}, "in the middle": {"search": "PET-MAD relaxed 821 starts, of which 357 left the phase, and r²SCAN+rVV10 relaxed 9. Of PET-MAD's starts, 16 came from the forms that like dopants or hosts take. The others ended +0.00, +0.10 (out of the phase), +0.44, +0.55, +0.60, +0.63, +0.63 and +0.64 eV from this one.", "r²SCAN+rVV10_change_in_the_bonds_far_from_them_A": 0.16, "that_change_in_each_layer_from_the_top_A": [0.49, 0.53, 0.45, 0.21, 0.06, 0.04], "solution_energy_eV_per_La": {"r²SCAN+rVV10": 0.177, "r²SCAN": 0.144, "PBEsol": 0.046, "LDA": 0.014, "one-shot HSE06": 0.061, "methods_agree_on_the_sign": "too close to tell"}, "change_from_the_undoped_film_in_the_top's_vacuum_over_the_bottom's_eV": {"r²SCAN+rVV10": 1.23, "r²SCAN": 1.24, "PBEsol": 1.17, "LDA": 1.18}, "the_film's_own_edges_eV": {"r²SCAN+rVV10": {"top": {"ionisation_energy": 7.01, "electron_affinity": 2.93}, "bottom": {"ionisation_energy": 6.74, "electron_affinity": 2.65}, "gap": 4.08}, "one-shot HSE06": {"top": {"ionisation_energy": 7.76, "electron_affinity": 2.48}, "bottom": {"ionisation_energy": 7.49, "electron_affinity": 2.2}, "gap": 5.28}}, "r²SCAN+rVV10_sites": [{"what": "La", "depth_under_the_top_layer_A": 4.96, "coordination": 6.1, "bond_A": 2.383, "bader_charge_e": 2.13}, {"what": "La", "depth_under_the_top_layer_A": 5.25, "distances_to_those_before_A": [3.57], "coordination": 6.0, "bond_A": 2.374, "bader_charge_e": 2.12}, {"what": "O vacancy", "depth_under_the_top_layer_A": 3.5, "distances_to_those_before_A": [1.79, 3.18]}]}, "in the bottom layer": {"search": "PET-MAD relaxed 1214 starts, of which 0 left the phase, and r²SCAN+rVV10 relaxed 3. Of PET-MAD's starts, 19 came from the forms that like dopants or hosts take. The others ended +0.10 and +0.11 eV from this one.", "r²SCAN+rVV10_change_in_the_bonds_far_from_them_A": 0.02, "that_change_in_each_layer_from_the_top_A": [0.01, 0.01, 0.03, 0.08, 0.25, 0.69], "solution_energy_eV_per_La": {"r²SCAN+rVV10": -0.798, "r²SCAN": -0.785, "PBEsol": -0.724, "LDA": -0.785, "one-shot HSE06": -0.777, "methods_agree_on_the_sign": "yes"}, "change_from_the_undoped_film_in_the_top's_vacuum_over_the_bottom's_eV": {"r²SCAN+rVV10": 0.34, "r²SCAN": 0.35, "PBEsol": 0.34, "LDA": 0.35}, "the_film's_own_edges_eV": {"r²SCAN+rVV10": {"top": {"ionisation_energy": 5.43, "electron_affinity": 1.68}, "bottom": {"ionisation_energy": 6.05, "electron_affinity": 2.3}, "gap": 3.75}, "one-shot HSE06": {"top": {"ionisation_energy": 6.19, "electron_affinity": 1.31}, "bottom": {"ionisation_energy": 6.8, "electron_affinity": 1.93}, "gap": 4.87}}, "r²SCAN+rVV10_sites": [{"what": "La", "depth_under_the_top_layer_A": 12.8, "coordination": 5.7, "bond_A": 2.436, "bader_charge_e": 2.16}, {"what": "La", "depth_under_the_top_layer_A": 12.95, "distances_to_those_before_A": [3.69], "coordination": 6.7, "bond_A": 2.483, "bader_charge_e": 2.18}, {"what": "O vacancy", "depth_under_the_top_layer_A": 13.93, "distances_to_those_before_A": [2.23, 4.24]}]}}, "r²SCAN+rVV10_structure_with_the_dopants_in_the_bottom_layer": {"cell_A": [[5.038, 0.0, 0.0], [-0.003, 10.498, 0.0], [0.0, 0.0, 30.8]], "fractional_positions": {"H": "0.4633 0.6120 0.7721; 0.4242 0.1300 0.7714; 0.2521 0.2170 0.2478; 0.7549 0.5072 0.2279", "O": "0.9582 0.3996 0.7422; 0.4474 0.1563 0.7418; 0.4510 0.6030 0.7411; 0.4932 0.8822 0.7394; 0.9067 0.1702 0.6836; 0.9337 0.6657 0.6831; 0.0356 0.9206 0.6821; 0.4824 0.3689 0.6704; 0.9808 0.4070 0.6602; 0.4440 0.1095 0.6592; 0.4551 0.6149 0.6588; 0.5246 0.8648 0.6575; 0.9209 0.0697 0.5983; 0.0715 0.8160 0.5973; 0.9409 0.5708 0.5930; 0.0694 0.3118 0.5911; 0.5483 0.3847 0.5812; 0.4604 0.1334 0.5780; 0.5396 0.8831 0.5777; 0.4659 0.6316 0.5768; 0.0711 0.9344 0.5154; 0.9299 0.1808 0.5137; 0.9261 0.6825 0.5136; 0.0733 0.4357 0.5123; 0.5406 0.8671 0.4961; 0.4636 0.1142 0.4958; 0.5463 0.3684 0.4955; 0.4611 0.6147 0.4946; 0.0833 0.3139 0.4334; 0.0772 0.8147 0.4324; 0.9353 0.0647 0.4318; 0.9386 0.5688 0.4283; 0.4628 0.1311 0.4147; 0.5439 0.8816 0.4144; 0.4665 0.6301 0.4123; 0.5476 0.3834 0.4110; 0.0592 0.4235 0.3519; 0.0406 0.9184 0.3486; 0.9432 0.1740 0.3478; 0.9754 0.6630 0.3390; 0.4568 0.1201 0.3346; 0.5230 0.8846 0.3337; 0.4867 0.6316 0.3304; 0.5395 0.3684 0.3246; 0.8572 0.0302 0.2749; 0.2489 0.8278 0.2640; 0.0046 0.3211 0.2605; 0.3978 0.1544 0.2519; 0.7271 0.5686 0.2507", "Zr": "0.1809 0.2833 0.7067; 0.2858 0.7658 0.6997; 0.7387 0.2392 0.6224; 0.7342 0.7303 0.6173; 0.2668 0.7643 0.5356; 0.2675 0.2640 0.5347; 0.7397 0.2332 0.4539; 0.7353 0.7339 0.4535; 0.2765 0.2685 0.3709; 0.2735 0.7632 0.3697; 0.2371 0.9969 0.2926; 0.7362 0.2175 0.2896", "Hf": "0.7386 0.5068 0.7004; 0.6769 0.0045 0.6995; 0.2613 0.9865 0.6170; 0.2610 0.4802 0.6170; 0.7291 0.0171 0.5370; 0.7345 0.5148 0.5354; 0.2705 0.9820 0.4546; 0.2699 0.4838 0.4524; 0.7254 0.0168 0.3731; 0.7288 0.5199 0.3691", "La": "0.2179 0.5076 0.2861; 0.7549 0.7796 0.2811"}}, "notes_on_the_results": {"doubts": ["With the host's own atoms put back, the film with the dopants in the bottom layer relaxes in PET-MAD to 0.44 eV over the undoped film, so its values probably include a lasting rearrangement of the host or its protons.", "With the dopants in the middle, the bonds of a face's layer change by 0.49 Å, though the film passes our mark, so the values that count from it include that rearrangement."]}, "run_times": ["a crystal's r²SCAN+rVV10 relaxation in VASP, with steps from PET-MAD, 2 runs (12 atoms): 219 to 473 s each on 16 vCPUs (AMD EPYC).", "a search of the faces with the learned potential PET-MAD, 4 runs (36 to 78 atoms): 232 to 714 s each on 16 vCPUs (AMD EPYC).", "a film's r²SCAN+rVV10 relaxation in VASP, with steps from PET-MAD, 28 runs (77 to 78 atoms): 963 to 3,131 s each on 16 vCPUs (AMD EPYC, Intel Xeon).", "a search of the dopants' sites with the learned potential PET-MAD, 16 runs (77 atoms): 360 to 954 s each on 32 vCPUs (AMD EPYC, Intel Xeon).", "a search of the dopants' sites with the learned potential PET-MAD, 11 runs (77 atoms): 56 to 218 s each on 8 vCPUs (AMD EPYC, Intel Xeon).", "a film's single points in VASP, in r²SCAN+rVV10, r²SCAN, PBEsol and the LDA, with Bader's charges by critic2, 4 runs (77 to 78 atoms): 1,858 to 3,606 s each on 16 vCPUs (AMD EPYC, Intel Xeon).", "a film's r²SCAN+rVV10 single point in VASP, as a triplet, 4 runs (77 to 78 atoms): 3,895 to 5,022 s each on 16 vCPUs (AMD EPYC, Intel Xeon).", "a film's one-shot HSE06 single point in VASP, after one in r²SCAN+rVV10, 4 runs (77 to 78 atoms): 653 to 1,454 s each on 32 vCPUs (AMD EPYC, Intel Xeon).", "a crystal's single points in VASP, in r²SCAN+rVV10, r²SCAN, PBEsol and the LDA, with Bader's charges by critic2, 2 runs (5 to 24 atoms): 186 to 470 s each on 8 vCPUs (AMD EPYC).", "a crystal's one-shot HSE06 single point in VASP, after one in r²SCAN+rVV10 (24 atoms): 182 s on 16 vCPUs (AMD EPYC).", "a crystal's r²SCAN+rVV10 relaxation in VASP, with steps from PET-MAD (5 atoms): 461 s on 8 vCPUs (AMD EPYC).", "a crystal's one-shot HSE06 single point in VASP, after one in r²SCAN+rVV10, 2 runs (5 to 12 atoms): 135 to 155 s each on 8 vCPUs (AMD EPYC).", "a crystal's single points in VASP, in r²SCAN+rVV10, r²SCAN, PBEsol and the LDA, with Bader's charges by critic2 (12 atoms): 176 s on 16 vCPUs (AMD EPYC)."]}